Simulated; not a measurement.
{"formula": "Sr4Se3S", "space_group": "P4/mmm", "property": "point defect", "of": {"defect": "N on S's site"}, "method": {"name": "HSE06 supercell at one k-point, with the atoms held where r²SCAN+rVV10 left them after a search in PBEsol, and corrected for its size", "program": "VASP 6.6.1, with our DFT code for the band gap and the permittivities, and pydefect 0.10.1 for the correction"}, "notes": ["Charges from +3 to −1 were calculated, in a supercell of 48 atoms whose images lie 9.8 Å apart. There, at one mean-value k-point, away from Γ, VASP relaxed 17 defect structures with PBEsol, and then, with r²SCAN+rVV10, the best at each charge that the defect held. A relaxation stops, often at its first step in the second functional, once it is predicted to gain under 4 meV more in the first or 8 meV in the second, and that gain is counted. One that runs out of steps may have up to 50 meV left. The size correction (after Kumagai and Oba) uses a static permittivity of 10.3 to 10.5 by axis.", "The remaining notes are on the crystal's structure and ground state.", "The gap in r²SCAN+rVV10 is typically 20 to 30% too narrow, by our tests."], "caution": "Some of these results are doubtful; see the notes after them.", "values": {"host_band_gap_eV": 3.1, "stable_charges": null, "transition_levels": [{"charges": "+2/0", "above_valence_band_eV": null, "below_conduction_band_eV": null}, {"charges": "0/-1", "above_valence_band_eV": 1.6, "below_conduction_band_eV": 1.5}]}, "structure": {"cell": {"a": 4.377, "c": 12.371}, "sites": [["Sr", "1a", 0, 0, 0], ["Sr", "1b", 0, 0, 0.5], ["Sr", "2h", 0.5, 0.5, 0.2549], ["Se", "1c", 0.5, 0.5, 0], ["Se", "2g", 0, 0, 0.2516], ["S", "1d", 0.5, 0.5, 0.5]], "relaxed_in": "r²SCAN+rVV10", "starting_structure": "a calculated one from the Open Quantum Materials Database"}, "ground_state": {"method": "r²SCAN+rVV10", "program": "our DFT code", "energy_above_hull_meV_per_atom": 8, "magnetic_order": "none"}, "notes_on_the_results": {"notes": ["VASP then ran HSE06 on four of the defect's structures and on the perfect cell, with the atoms held. Those are the states that were stable in r²SCAN or might become so, and the hybrid hasn't tested any other charge. The valence-band top is the perfect cell's highest level, moved by r²SCAN's step from its k-point to the true top, and the gap of 3.1 eV is HSE06's by our DFT code.", "The study in r²SCAN has these doubts. The closed shell at a charge of +1 came out unstable beside a stable open one, from whose structure it wasn't started. So a lower form or spin of it may have been missed, and its energy and levels aren't settled. The hybrid ran only on its structures, so a level beside a charge of +1 isn't settled here either.", "As the Fermi level rises through the gap, the defect's charge seems to go from +2 to 0, then −1. (+2/0) isn't settled, and came out 0.84 eV above the valence-band top and 2.26 eV below the conduction-band bottom. It takes more than one electron at once (negative U), and there the charge +1 lies 0.34 eV higher. (0/−1) lies 1.60 eV above the valence-band top and 1.50 eV below the conduction-band bottom.", "Counting from the valence-band top, the study from r²SCAN+rVV10's energies, in the same gap, has (+2/0) at 0.61 eV; (0/−1) at 1.50 eV. Not all of that study's levels are settled.", "At a charge of −1, it has 6 Sr at 2.70 to 2.88 Å, where S had 6 Sr at 3.03 to 3.09 Å. At a charge of 0, with one unpaired electron and 94% of the atoms' spin on one N, it has 6 Sr at 2.79 to 3.23 Å, where S had 6 Sr at 3.03 to 3.09 Å. At a charge of +2, with one unpaired electron and 79% of the atoms' spin on one N, it has 1 S at 1.67 Å and 2 Sr at 2.49 Å, where S had 6 Sr at 3.03 to 3.09 Å (of which 4 Sr are now 4.03 to 5.37 Å away), and lies 2.5 Å off the site.", "At a charge of +2 it has moved so far that it is really an interstitial beside a vacancy. Only the nearest neighbours are listed, so longer bonds may be left out.", "HSE06 often makes so wide a gap too narrow, by a few tenths of an eV or, in the widest, by over 2 eV, so levels may lie further from one edge or both than is given, and one just inside the true gap may be missed.", "Another form of this crystal is 4 meV per atom lower, so this one may be unstable to a distortion that this supercell can't hold."], "on_the_method": {"known_error": "Only two deep acceptors' levels were checked, which were 0.06 and 0.13 eV deeper than measured."}}, "run_times": {"this_property": ["Our DFT code, r²SCAN single point, 2 runs (8 atoms): 12 s (36 k-points) and 19 s (144 k-points) on 4 vCPUs (Intel Xeon).", "Our DFT code, r²SCAN single point with band energies, 3 runs (8 atoms): from 10 s (36 k-points, bands at 8 k-points) to 16 s (36 k-points, bands at 40 k-points) on 4 vCPUs (Intel Xeon), summing to 39 s.", "Our DFT code, HSE06 single point (8 atoms, 36 k-points): 24 s on 16 vCPUs (Intel Xeon).", "Our DFT code, r²SCAN DFPT Γ-point phonons, permittivity and Born charges with their ground state (8 atoms, 72 k-points, further k-points of its own for the field's response): 55 s on 16 vCPUs (Intel Xeon).", "pydefect, finite-size charge corrections, 21 runs: 2 to 4 s each on 4 vCPUs, summing to 51 s.", "Its runs, timed or not, include those on the perfect crystal, and the semilocal search for the defect's structures."]}}